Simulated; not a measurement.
{"formula": "Mg8SnBi2", "space_group": "C2/m", "property": "Mössbauer parameters", "of": {"nucleus": "119Sn"}, "method": {"name": "r²SCAN", "program": "dft", "known_error": "In our tests its isomer shifts missed 27 measured ones by 0.12 mm/s on average, and its splittings were typically a quarter off, and too large for tin(II)."}, "notes": ["The parameters are for atoms at rest. Velocities are for the γ ray of 23.87 keV. The splitting has the sign of eQVzz, for the excited level's tabulated quadrupole moment Q of −132 mb (Stone, IAEA, INDC(NDS)-0833, 2021).", "The isomer shift is against CaSnO₃ or SnO₂, from the density at the nucleus by a straight line that is fitted to the measured shifts of 27 sites. How well it ranks similar crystals hasn't been tested.", "Spin–orbit coupling is left out, which can move the gradients at and beside Sn and Bi. In our tests it moved some heavy elements' by next to nothing, and Bi's in Bi₂Se₃ by over half."], "values": {"sites": {"Sn": {"isomer_shift_mm_per_s": 2.14, "quadrupole_splitting_mm_per_s": -0.67, "Vzz_1e21_V_per_m2": 7.98, "asymmetry": 0.18, "Vzz_axis": "along c"}}}, "structure": {"cell": {"a": 16.139, "b": 4.485, "c": 7.6, "beta": 105.63}, "sites": [["Mg", "4i", 0.0924, 0, 0.4501], ["Mg", "4i", 0.1755, 0, 0.9065], ["Mg", "4i", 0.3702, 0, 0.8285], ["Mg", "4i", 0.4602, 0, 0.2801], ["Sn", "2a", 0, 0, 0], ["Bi", "4i", 0.2717, 0, 0.3077]], "relaxed_in": "r²SCAN", "starting_structure": "a calculated one from the Alexandria database"}, "ground_state": {"method": "r²SCAN", "program": "dft", "energy_above_hull_meV_per_atom": 113, "magnetic_order": "none"}, "notes_on_the_results": {"notes": ["By Löwdin's projections, Sn's valence shell holds 1.81 s and 4.11 p electrons, of which the p orbital along the axis of Vzz holds 1.33 electrons, and the two across it 1.39 each on average. These counts move charge from anions to cations, so they compare only between sites with like neighbours, and to about 0.03 electron. In our tests an imbalance of under 0.2 electron followed the gradient poorly. In a few test crystals an s electron was worth about +3.6 mm/s of shift, and a p electron −0.4."]}, "run_times": {"this_property": ["r²SCAN single point with electric field gradients, 2 runs (11 atoms): 12 s (392 k-points) and 20 s (768 k-points) on 16 vCPUs (AMD EPYC).", "r²SCAN single point (11 atoms, 392 k-points): 16 s on 16 vCPUs (Intel Xeon).", "Together these used 13 vCPU-minutes."]}}